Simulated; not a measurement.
{"series": "desorption of a radical, as the reaction changes (crystal: 4H-SiC; face: (0001); cover of the other sites: H; other atom's group: H; at a surface Si atom)", "what_changes": "the reaction", "about": "These values are gathered from the members' own records, and the series may have further members that aren't given here. A pair of members is compared in the methods that have both. The methods disagree on it if two put it in opposite orders, each by more than any stated margin, and it's otherwise too close to tell if one is within that margin. Signs are counted likewise. A percentage is null where the mean size is within the margin. Agreement between methods doesn't show that they're right.", "quantities": [{"quantity": "the desorption energy, in eV", "methods_and_checks": ["Plane-wave PAW DFT on slabs in the DFT code, with no zero-point terms. A learned potential proposed the structures, r²SCAN+rVV10 converged them, and any other method is a single point on those. Too few measurements were found to check this sort of step. Against the measured barrier to methyl's desorption from GaAs(001), whose face and coverage needn't be ours, r²SCAN+rVV10 was 0.37 eV too low (19% of its size). On the same structures the error was 0.26 eV (13%) in HSE06-D3(BJ), 0.36 eV (18%) in rev-vdW-DF2, 0.74 eV (38%) in RPBE. RPBE has no dispersion term, so can put a state that dispersion binds, as it does a large adsorbed molecule, far too high. The methods' agreement is therefore also counted without it."], "members": [{"member": "CH₃* → CH₃(g)", "r²SCAN+rVV10": 3.76, "HSE06-D3(BJ)": 4.01, "rev-vdW-DF2": 3.86, "RPBE": 3.28, "ωB97M-V": 4.22}, {"member": "Cl* → Cl(g)", "r²SCAN+rVV10": 4.87, "HSE06-D3(BJ)": 4.96, "rev-vdW-DF2": 4.8, "RPBE": 4.27, "ωB97M-V": 5.12}, {"member": "H* → H(g)", "r²SCAN+rVV10": 3.92, "HSE06-D3(BJ)": 3.95, "rev-vdW-DF2": 3.99, "RPBE": 3.71, "ωB97M-V": 4.18}, {"member": "NH₂* → NH₂(g)", "r²SCAN+rVV10": 4.59, "HSE06-D3(BJ)": 4.73, "rev-vdW-DF2": 4.64, "RPBE": 4.02, "ωB97M-V": 4.99}, {"member": "SiH₃* → SiH₃(g)", "r²SCAN+rVV10": 3.06, "HSE06-D3(BJ)": 3.39, "rev-vdW-DF2": 3.11, "RPBE": 2.52, "ωB97M-V": 3.47}], "agreement": {"margin": 0.03, "all methods but RPBE": {"on_each_member's_sign": {"agree": 5, "disagree": 0}, "on_each_pair's_order": {"agree": 9, "disagree": 1}}, "all methods": {"on_each_member's_sign": {"agree": 5, "disagree": 0}, "on_each_pair's_order": {"agree": 9, "disagree": 1}}, "HSE06-D3(BJ) against r²SCAN+rVV10": {"on_each_member's_sign": {"agree": 5, "disagree": 0}, "on_each_pair's_order": {"agree": 9, "disagree": 1}, "mean_difference": 0.168, "mean_absolute_difference_as_percent_of_the_mean_size": 4.2, "mean_absolute_difference_in_changes_between_members_as_percent_of_their_mean_size": 17.1}, "rev-vdW-DF2 against r²SCAN+rVV10": {"on_each_member's_sign": {"agree": 5, "disagree": 0}, "on_each_pair's_order": {"agree": 10, "disagree": 0}, "mean_difference": 0.04, "mean_absolute_difference_as_percent_of_the_mean_size": 1.7, "mean_absolute_difference_in_changes_between_members_as_percent_of_their_mean_size": 8.1}, "ωB97M-V against r²SCAN+rVV10": {"on_each_member's_sign": {"agree": 5, "disagree": 0}, "on_each_pair's_order": {"agree": 9, "disagree": 1}, "mean_difference": 0.356, "mean_absolute_difference_as_percent_of_the_mean_size": 8.8, "mean_absolute_difference_in_changes_between_members_as_percent_of_their_mean_size": 12.8}, "RPBE against r²SCAN+rVV10": {"on_each_member's_sign": {"agree": 5, "disagree": 0}, "on_each_pair's_order": {"agree": 10, "disagree": 0}, "mean_difference": -0.48, "mean_absolute_difference_as_percent_of_the_mean_size": 11.9, "mean_absolute_difference_in_changes_between_members_as_percent_of_their_mean_size": 19.6}}}]}